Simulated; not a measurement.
{"material": "amorphous SiO₂/largely crystalline HfO₂ with an oxide layer of 50% Ge and 50% Ho", "family": "dipole layers between amorphous silica and largely crystalline hafnia", "design": {"dopant": "Ho", "codopant": "Ge", "share": 50}, "added_cations_1e14_per_cm2": {"Ge": 3.63, "Ho": 3.63}, "method": "Learned potentials made this structure. NEP89 quenched the two films, and PET-MAD relaxed them, and then, with every mass set to 25 u, melted the middle of the stack at 5000 K, held it at 3200 K for 4.5 ps, cooled it to 1400 K in 9 ps and then to 100 K, and relaxed it. r²SCAN in our DFT code at 500 eV (PAW, Γ point, dipole correction) then relaxed it for up to 12 steps, towards 0.12 eV/Å. Atoms tagged 0 stayed where the potentials put them, and those tagged 2 moved as one body. The undoped stacks' and crystalline oxides' values were calculated beforehand in our DFT code, with the same PAW files. A threshold shift is the vacuum step of a blank, which is the same stack with a layer of HfO₂, less this stack's. The learned potential is poor for open 4f shells, so it melted Y in place of Ho, and only the DFT relaxation tells the two apart. There Ho is trivalent, with its 4f electrons held in the core, so their levels are left out of the gap.", "check_against_measurements": "This method missed its check: for six elements, differences between mean shifts were 0.32 V off, where 0.25 was allowed and predicting no change gives 0.44. That supports a large change's direction, and not its size. The other quantities are unchecked. No measured shift was compared for Ge. No measured shift was compared for Ho.", "limits": "There is no silicon channel, gate metal or fixed charge, and the layer was put at the interface by hand. The potentials have no explicit long-range electrostatics. PET-MAD's energies favour large dipoles more than r²SCAN's do, so it probably exaggerates differences between layers. The slab's free faces can set its gap. The melt's height is fixed by an assumed volume for each oxide, which the added thickness mostly repeats.", "note": "This is one small glass. Its step scatters from glass to glass by 0.6 to 1.2 V, depending on the layer, so only the mean of many is a prediction. A state's shares are as our DFT code divides it among the atoms, and another division would give other shares.", "caution": "Some of these results are doubtful; see the notes after them.", "zero_of_the_shifts": "The blank only adds HfO₂ to HfO₂, which should shift nothing, yet its vacuum step lies 0.26 ± 0.05 V from that of the stack with no layer, for an unknown cause. So the zero of these shifts is unsure by about that much, and those from the blank were mostly more negative than the measured ones. This layer's mean shift is negative from the blank and positive from the stack with no layer, so the calculation doesn't show which way it moves a threshold.", "threshold_shift_of_all_cells_V": {"mean": -0.225, "standard_error": 0.069, "cells": 126, "mean_from_the_stack_with_no_layer": 0.033}, "r2SCAN": {"vacuum_step_hafnia_less_silica_eV": -0.465, "slab_gap_eV": 3.704, "highest_filled_state_shares": {"Si": 0.0, "O": 0.96, "Hf": 0.04, "Ho": 0.0, "Ge": 0.0}, "lowest_empty_state_shares": {"Si": 0.0, "O": 0.51, "Hf": 0.21, "Ho": 0.02, "Ge": 0.26}, "threshold_shift_V": -1.151, "largest_force_left_eV_per_angstrom": 0.021, "dopants": {"Ge": {"effective_coordination_number": 4.26, "oxygen_bond_angstrom": 1.804, "share_of_its_oxygens_on_Si": 0.0, "share_of_its_oxygens_on_Hf": 0.94}, "Ho": {"effective_coordination_number": 4.82, "oxygen_bond_angstrom": 2.244, "share_of_its_oxygens_on_Si": 0.25, "share_of_its_oxygens_on_Hf": 0.75}}, "Si_O_Si_bridges": 45, "oxygens_on_one_Si": 6, "O_O_bonds": 0}, "structure_from_the_learned_potentials": {"cell_angstrom": [10.5, 10.5, 29.0], "elements": "Si O Si O O O O O O Si O O O O Si Si O Si O Si O O O O Si O Si Si O O Si O O Si Si Si O O O Si O Si O O O Si Si Si Si O O O O O O O O O O O Si Si O O Si O O Si O O O O Hf O O O O O O O O O O O Hf Hf Hf O Hf O O O O O Hf Hf O O Hf O Hf O O O Hf O O O O Hf Hf O O Hf O O O O Hf Hf O O Hf Hf O O Hf O O Hf O O O Hf Hf O O O Hf O Hf O Hf O O O Ho O O O Ho O O Ge O O O Ge Ge O Ge O Ho O O Ho", "tags": "1110101011001010111000011000011000001001101011011110011011100010000111001111212221121112122211122121222212112221222121112112111221111221122122221111111111111111111111", "positions_angstrom": [[6.74, 9.061, 10.933], [10.292, 1.134, 10.453], [2.702, 8.709, 11.646], [9.895, 1.526, 6.138], [3.988, 4.708, 12.167], [2.95, 8.216, 5.416], [3.654, 8.175, 12.814], [3.954, 6.67, 8.841], [1.589, 2.902, 16.646], [9.956, 1.478, 12.045], [7.539, 0.433, 5.37], [5.524, 9.154, 5.341], [1.497, 7.558, 11.7], [8.316, 4.594, 7.782], [9.399, 0.434, 14.76], [4.426, 3.384, 8.664], [3.736, 1.983, 12.412], [7.221, 4.543, 8.944], [2.098, 2.094, 10.4], [0.412, 2.685, 6.681], [1.203, 8.597, 7.327], [1.874, 0.763, 8.305], [1.94, 2.366, 6.265], [7.357, 5.977, 9.711], [8.163, 6.348, 11.06], [10.326, 4.081, 6.116], [7.068, 9.426, 5.811], [8.041, 10.284, 8.411], [0.317, 2.795, 8.31], [5.699, 8.381, 9.876], [2.318, 1.434, 11.861], [9.375, 7.399, 7.362], [2.1, 6.208, 6.91], [9.219, 7.242, 5.744], [4.06, 9.236, 6.071], [2.875, 1.327, 7.116], [0.952, 1.965, 12.67], [3.12, 4.274, 8.336], [8.546, 5.795, 5.419], [7.592, 3.558, 11.736], [6.062, 9.789, 12.171], [1.636, 7.568, 6.138], [7.714, 7.828, 11.49], [5.764, 4.244, 8.311], [7.596, 3.479, 10.115], [4.607, 3.297, 11.791], [8.265, 1.59, 6.247], [4.314, 8.226, 9.091], [0.604, 6.935, 10.479], [4.616, 2.997, 10.204], [7.65, 10.057, 9.963], [0.289, 7.352, 5.211], [3.415, 0.221, 6.072], [9.784, 6.182, 11.017], [3.17, 8.824, 10.096], [9.588, 9.929, 8.075], [7.849, 5.155, 12.196], [6.158, 3.087, 12.294], [8.897, 2.696, 12.187], [7.849, 1.303, 7.825], [10.303, 8.498, 8.125], [2.657, 5.803, 8.385], [1.487, 5.989, 9.515], [7.112, 9.356, 7.443], [8.732, 4.411, 6.238], [4.313, 8.902, 7.622], [8.168, 8.371, 5.21], [0.942, 1.668, 9.33], [9.442, 0.325, 13.093], [0.037, 8.203, 9.672], [4.19, 2.051, 7.761], [7.878, 3.098, 5.745], [2.344, 9.897, 19.431], [6.194, 6.047, 18.394], [2.87, 4.439, 18.477], [0.819, 5.726, 20.167], [0.769, 4.3, 23.789], [7.879, 3.34, 19.62], [4.271, 4.3, 23.789], [0.77, 9.549, 23.79], [9.522, 1.89, 21.78], [3.913, 0.691, 20.19], [6.794, 4.082, 17.328], [7.771, 9.548, 23.789], [0.966, 3.327, 14.732], [1.147, 0.825, 16.731], [5.627, 7.538, 19.701], [4.272, 9.548, 23.79], [2.524, 6.762, 19.533], [6.022, 9.866, 21.97], [6.019, 1.892, 21.78], [9.522, 9.865, 21.969], [1.099, 8.282, 19.832], [2.354, 10.302, 12.031], [0.795, 4.481, 17.82], [2.52, 8.398, 23.36], [4.268, 7.108, 23.727], [4.284, 5.768, 15.641], [9.522, 3.149, 23.362], [0.739, 3.139, 19.379], [4.271, 5.733, 22.259], [7.773, 4.299, 23.79], [7.773, 7.107, 23.73], [4.272, 1.858, 23.737], [9.857, 7.031, 19.541], [2.521, 4.617, 21.971], [4.252, 5.911, 20.21], [1.097, 6.534, 17.817], [9.522, 4.613, 21.967], [6.021, 3.148, 23.363], [9.522, 8.397, 23.361], [7.78, 0.834, 20.052], [0.771, 7.107, 23.734], [4.272, 0.486, 22.264], [2.515, 7.144, 21.776], [7.806, 3.639, 14.835], [0.772, 1.858, 23.735], [5.319, 1.518, 14.709], [0.37, 7.974, 16.46], [9.762, 1.864, 19.694], [2.523, 1.896, 21.782], [2.949, 3.603, 14.43], [6.774, 2.462, 15.961], [2.521, 3.15, 23.364], [0.735, 0.549, 20.213], [9.476, 8.315, 18.025], [3.004, 2.493, 19.688], [6.022, 4.616, 21.972], [6.022, 7.141, 21.778], [4.709, 4.874, 17.554], [9.351, 5.299, 18.304], [6.676, 8.888, 18.873], [4.698, 3.089, 16.517], [7.772, 0.483, 22.262], [0.771, 5.735, 22.26], [9.862, 1.008, 17.895], [7.91, 6.154, 20.128], [7.771, 1.857, 23.732], [0.773, 0.486, 22.263], [4.996, 3.04, 19.367], [7.773, 5.732, 22.26], [9.524, 7.141, 21.778], [6.021, 8.398, 23.36], [2.522, 9.869, 21.973], [2.448, 1.217, 18.298], [1.696, 9.484, 17.464], [8.02, 10.069, 17.768], [7.954, 0.583, 15.497], [3.79, 8.494, 19.755], [2.706, 0.906, 15.222], [4.689, 9.972, 13.834], [2.145, 7.417, 15.369], [4.753, 8.72, 15.568], [3.796, 2.285, 15.256], [10.317, 1.726, 15.123], [10.328, 9.855, 15.583], [3.863, 6.93, 17.824], [7.652, 4.941, 18.709], [6.53, 2.098, 19.484], [6.718, 1.425, 17.812], [3.76, 7.43, 16.124], [10.396, 4.514, 15.973], [9.115, 5.374, 14.428], [9.518, 7.214, 15.312], [0.748, 4.963, 13.575], [2.841, 5.834, 13.616]]}, "structure_after_r2SCAN": {"cell_angstrom": [10.5, 10.5, 29.0], "elements": "Si O Si O O O O O O Si O O O O Si Si O Si O Si O O O O Si O Si Si O O Si O O Si Si Si O O O Si O Si O O O Si Si Si Si O O O O O O O O O O O Si Si O O Si O O Si O O O O Hf O O O O O O O O O O O Hf Hf Hf O Hf O O O O O Hf Hf O O Hf O Hf O O O Hf O O O O Hf Hf O O Hf O O O O Hf Hf O O Hf Hf O O Hf O O Hf O O O Hf Hf O O O Hf O Hf O Hf O O O Ho O O O Ho O O Ge O O O Ge Ge O Ge O Ho O O Ho", "tags": "1110101011001010111000011000011000001001101011011110011011100010000111001111212221121112122211122121222212112221222121112112111221111221122122221111111111111111111111", "positions_angstrom": [[6.742, 9.081, 10.914], [10.343, 1.12, 10.394], [2.721, 8.733, 11.594], [9.895, 1.526, 6.138], [4.108, 4.747, 11.978], [2.95, 8.216, 5.416], [3.73, 8.2, 12.701], [3.954, 6.67, 8.841], [1.809, 2.964, 16.401], [10.02, 1.518, 11.959], [7.539, 0.433, 5.37], [5.524, 9.154, 5.341], [1.511, 7.596, 11.674], [8.316, 4.594, 7.782], [9.558, 0.486, 14.615], [4.426, 3.384, 8.664], [3.798, 1.996, 12.339], [7.22, 4.556, 8.942], [2.147, 2.137, 10.338], [0.412, 2.685, 6.681], [1.203, 8.597, 7.327], [1.874, 0.763, 8.305], [1.94, 2.366, 6.265], [7.364, 6.006, 9.678], [8.156, 6.374, 11.034], [10.326, 4.081, 6.116], [7.068, 9.426, 5.811], [8.041, 10.284, 8.411], [0.317, 2.795, 8.31], [5.694, 8.393, 9.868], [2.382, 1.457, 11.786], [9.375, 7.399, 7.362], [2.1, 6.208, 6.91], [9.219, 7.242, 5.744], [4.06, 9.236, 6.071], [2.875, 1.327, 7.116], [1.021, 2.009, 12.568], [3.12, 4.274, 8.336], [8.546, 5.795, 5.419], [7.644, 3.584, 11.737], [6.08, 9.857, 12.119], [1.636, 7.568, 6.138], [7.709, 7.85, 11.466], [5.764, 4.244, 8.311], [7.61, 3.509, 10.111], [4.688, 3.297, 11.72], [8.265, 1.59, 6.247], [4.316, 8.226, 9.083], [0.609, 6.944, 10.48], [4.688, 2.909, 10.158], [7.663, 10.063, 9.954], [0.289, 7.352, 5.211], [3.415, 0.221, 6.072], [9.784, 6.207, 11.03], [3.148, 8.842, 10.035], [9.588, 9.929, 8.075], [7.849, 5.189, 12.163], [6.215, 3.077, 12.27], [8.999, 2.758, 12.096], [7.849, 1.303, 7.825], [10.303, 8.498, 8.125], [2.657, 5.803, 8.385], [1.479, 5.989, 9.508], [7.112, 9.356, 7.443], [8.732, 4.411, 6.238], [4.313, 8.902, 7.622], [8.168, 8.371, 5.21], [0.97, 1.685, 9.309], [9.518, 0.348, 12.963], [0.031, 8.203, 9.667], [4.19, 2.051, 7.761], [7.878, 3.098, 5.745], [2.649, 9.982, 19.149], [6.49, 6.162, 18.074], [3.109, 4.507, 18.21], [1.105, 5.813, 19.884], [1.073, 4.403, 23.496], [8.125, 3.445, 19.37], [4.574, 4.404, 23.496], [1.074, 9.652, 23.497], [9.826, 1.994, 21.487], [4.221, 0.808, 19.89], [7.041, 4.146, 17.078], [8.074, 9.651, 23.496], [1.124, 3.377, 14.517], [1.365, 0.889, 16.509], [5.936, 7.611, 19.428], [4.576, 9.652, 23.496], [2.805, 6.863, 19.26], [6.325, 9.969, 21.677], [6.323, 1.996, 21.487], [9.826, 9.969, 21.676], [1.393, 8.385, 19.561], [2.389, 10.33, 11.97], [1.049, 4.576, 17.581], [2.824, 8.502, 23.067], [4.571, 7.212, 23.434], [4.509, 5.824, 15.355], [9.825, 3.252, 23.069], [0.989, 3.233, 19.11], [4.575, 5.837, 21.966], [8.077, 4.402, 23.497], [8.077, 7.21, 23.437], [4.576, 1.962, 23.444], [10.138, 7.127, 19.268], [2.824, 4.721, 21.678], [4.551, 5.987, 19.9], [1.33, 6.631, 17.572], [9.826, 4.716, 21.674], [6.325, 3.252, 23.07], [9.826, 8.501, 23.068], [8.084, 0.93, 19.776], [1.075, 7.21, 23.441], [4.576, 0.59, 21.971], [2.819, 7.248, 21.483], [8.016, 3.656, 14.589], [1.076, 1.961, 23.442], [5.479, 1.553, 14.537], [0.592, 8.05, 16.214], [10.034, 1.953, 19.43], [2.826, 1.999, 21.489], [3.113, 3.68, 14.238], [6.966, 2.512, 15.738], [2.825, 3.254, 23.071], [1.04, 0.663, 19.924], [9.732, 8.418, 17.781], [3.258, 2.585, 19.404], [6.326, 4.719, 21.679], [6.326, 7.245, 21.485], [4.972, 4.942, 17.356], [9.618, 5.38, 18.052], [6.989, 8.983, 18.677], [4.917, 3.188, 16.283], [8.076, 0.587, 21.969], [1.074, 5.839, 21.967], [10.101, 1.078, 17.649], [8.173, 6.256, 19.845], [8.075, 1.96, 23.439], [1.076, 0.589, 21.97], [5.247, 3.184, 19.109], [8.077, 5.836, 21.967], [9.828, 7.244, 21.485], [6.325, 8.502, 23.067], [2.826, 9.973, 21.68], [2.723, 1.297, 18.012], [1.949, 9.558, 17.195], [8.272, 10.184, 17.574], [8.127, 0.623, 15.362], [4.094, 8.584, 19.438], [2.885, 0.978, 14.956], [4.69, 10.068, 13.724], [2.358, 7.46, 15.143], [4.938, 8.806, 15.383], [3.975, 2.372, 15.062], [10.464, 1.789, 14.952], [10.535, 9.913, 15.366], [4.108, 6.965, 17.552], [7.915, 5.033, 18.432], [6.774, 2.207, 19.268], [6.93, 1.51, 17.606], [3.987, 7.465, 15.864], [10.594, 4.576, 15.754], [9.33, 5.436, 14.227], [9.742, 7.267, 15.078], [0.92, 5.014, 13.36], [3.008, 5.868, 13.458]]}, "notes_on_the_results": {"known_limit": "Where our DFT code holds a lanthanide's 4f shell in the core, it uses pslibrary's PAW files with an added f projector. That projector was set by agreement with VASP, so a repeat in VASP isn't wholly independent. "}, "run_times": ["melt and quench of 2 cells with the learned potential PET-MAD, 64 runs (166 atoms): 2,345 to 5,804 s each on 4 vCPUs (AMD EPYC, Intel Xeon).", "r²SCAN relaxation in our DFT code, 127 runs (166 atoms): 104 to 1,293 s each on 16 vCPUs (AMD EPYC, Intel Xeon).", "HSE06 single point in our DFT code, 4 runs (166 atoms): 643 to 992 s each on 16 vCPUs (AMD EPYC)."]}